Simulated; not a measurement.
{"formula": "Co6GeSi", "space_group": "P4/mmm", "property": "optical response and colour of a metal", "method": {"name": "r²SCAN", "program": "dft", "known_error": "In our tests on 21 metals, its reflectance near 633 nm missed the measured one by 4 percentage points in the median, but by 19 to 28 in copper, TiN and AuAl₂, and in an earlier test by 38 in VN."}, "notes": ["The spectrum is that of independent particles, without local fields or spin–orbit coupling. The free electrons' damping isn't calculated, but taken as 0.1 eV. The transitions between bands are smeared by 0.1 eV, and their lifetimes, which would smooth peaks and dips, are left out.", "A reflectance is a flat surface's at normal incidence, and the colour is that of its mirror reflection in daylight. They and ε are means over polarisations. The film is free-standing and has that mean ε, and the sunlight is AM1.5G. The sphere is far smaller than the wavelength, and a value for a range is a mean over photon energy. The dip is the lowest clear local minimum from 390 to 750 nm, and its place is only rough.", "These are the figures of the magnetic order that is given, and can change much with that order. The plasma energy and colour can be far off if the moments are false.", "The lowest plasmon is taken as the first energy at which ε₁ rises through zero with an ε₂ under 2, or under 5 if that zero is sharp. The strongest peak of energy loss can lie far higher. Over 8 eV ε₁ often grazes zero, so the plasmon can be many eV wide, and another zero could have counted. Its energy hasn't been tested against measurement.", "The remaining notes are on the crystal's structure and ground state.", "r²SCAN puts the magnetic metals Cr, Fe and Co too low in energy beside many of their compounds, so one that has been made can seem unstable, most of all where that element is among its competing phases.", "r²SCAN can give a metal moments that are too large, or that the real one lacks, and can choose the wrong order."], "structure": {"cell": {"a": 3.951, "c": 5.632}, "sites": [["Co", "1a", 0, 0, 0], ["Co", "1d", 0.5, 0.5, 0.5], ["Co", "4i", 0, 0.5, 0.2435], ["Ge", "1b", 0, 0, 0.5], ["Si", "1c", 0.5, 0.5, 0]], "relaxed_in": "r²SCAN", "starting_structure": "a calculated one from the Open Quantum Materials Database"}, "values": {"unscreened_plasma_energy_of_free_electrons_eV": 5.99, "least_unscreened_plasma_energy_over_polarisations_eV": 5.84, "polarisation_of_plasmon_and_onset": "none, as they are those of the mean ε", "lowest_plasmon_eV": 18.8, "interband_onset_eV": null, "reflectance_percent": {"450 nm": 44, "550 nm": 64, "633 nm": 56, "650 nm": 55}, "permittivity_at_633_nm": {"ε1": 4.7, "ε2": 28}, "dip_in_reflectance": {"wavelength_nm": 430, "reflectance_percent": 40}, "interband_ε2": {"0.5 eV": 20, "0.75 eV": 11, "1 eV": 9.1, "1.25 eV": 10, "1.5 eV": 16, "2 eV": 28, "3 eV": 13, "5 eV": 7.1}, "colour_CIELAB": {"L*": 82, "a*": -10, "b*": 14, "C*": 17}, "sunlight_absorbed_by_an_opaque_piece_percent": 41, "daylight_through_a_10_nm_film_percent": 18, "width_of_hyperbolic_range_eV": 0.0, "absorption_of_a_small_sphere_in_water_um2_per_um3": {"400 to 700 nm": 16, "700 to 1350 nm": 7.3}, "mean_interband_ε2_from_800_to_2500_nm": 12}, "ground_state": {"method": "r²SCAN", "program": "dft", "energy_above_hull_meV_per_atom": 15, "magnetic_order": "ferromagnetic"}, "notes_on_the_results": {"notes": ["The free electrons' plasma energy is 5.99 eV (6.1 across c and 5.8 along c). The mean ε₁ first rises through zero at 1.30 eV, but with an ε₂ of 13 that is too damped to count as a plasmon. The lowest zero that is sharp, or has little loss, is the plasmon at 18.80 eV.", "Up to 8 eV, the mean ε₂ of the transitions between bands has local peaks of 28 at 2.0 eV and 14 at 3.1 eV. It is already over 1 at 0.3 eV, the lowest energy that is looked at, so no onset is given. A clear window, in which it stays under 1 just above the plasmon, is looked for only where the plasmon lies under 5 eV.", "At 633 nm, depending on the polarisation, it reflects 58% across c and 53% along c, a contrast of 4 points by the unrounded values.", "Between 0.5 and 5 eV, a small sphere of it in water absorbs with its most prominent peak at 2.72 eV, where its cross-section for each volume is 28 μm² per μm³ and ε is −1.7 + 9.3i for the polarisation that absorbs most. By 5 eV that cross-section has risen further, to 53. The sphere's plasmon needs ε₁ near −3.5 and a small ε₂.", "From 3.99 eV to 4.51 eV, ε₁ is negative for one polarisation and positive for another, and that is the widest of several such stretches. But to count as hyperbolic it has to be larger in size than ε₂ in both, and no such range is 0.05 eV wide. Within that stretch it comes nearest at 4.08 eV, where ε is −0.60 + 9.1i across c and 0.24 + 9.1i along c."]}, "run_times": {"this_property": ["r²SCAN single point with independent-particle optics (8 atoms, 972 k-points, 486-point k-mesh for the optics, 127 bands, k·p interpolation between the k-points, spin-polarised): 3.0 min on 4 vCPUs (AMD EPYC)."]}}